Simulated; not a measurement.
{"material": "amorphous SiO₂/largely crystalline HfO₂ with an oxide layer of 75% Eu and 25% Ga", "family": "dipole layers between amorphous silica and largely crystalline hafnia", "design": {"dopant": "Ga", "codopant": "Eu", "share": 75}, "added_cations_1e14_per_cm2": {"Eu": 5.44, "Ga": 1.81}, "method": "Learned potentials made this structure. NEP89 quenched the two films, and PET-MAD relaxed them, and then, with every mass set to 25 u, melted the middle of the stack at 5000 K, held it at 3200 K for 4.5 ps, cooled it to 1400 K in 9 ps and then to 100 K, and relaxed it. r²SCAN in VASP at 420 eV (PAW, Γ point, dipole correction) then relaxed it for up to 12 steps, towards 0.12 eV/Å. Atoms tagged 0 stayed where the potentials put them, and those tagged 2 moved as one body. A threshold shift is the vacuum step of a blank, which is the same stack with a layer of HfO₂, less this stack's. The learned potential is poor for open 4f shells, so it melted Y in place of Eu, and only the DFT relaxation tells the two apart. There Eu is trivalent, with its 4f electrons held in the core, so their levels are left out of the gap. Our DFT code has no PAW file of Eu, Gd or Yb with 4f in the core, so VASP calculated these cells. The undoped ones are our DFT code's.", "check_against_measurements": "This method missed its check: for six elements, differences between mean shifts were 0.32 V off, where 0.25 was allowed and predicting no change gives 0.44. That supports a large change's direction, and not its size. The other quantities are unchecked. No measured shift was compared for Eu. No measured shift was compared for Ga.", "limits": "There is no silicon channel, gate metal or fixed charge, and the layer was put at the interface by hand. The potentials have no explicit long-range electrostatics. PET-MAD's energies favour large dipoles more than r²SCAN's do, so it probably exaggerates differences between layers. The slab's free faces can set its gap. The melt's height is fixed by an assumed volume for each oxide, which the added thickness mostly repeats.", "note": "This is one small glass. Its step scatters from glass to glass by 0.6 to 1.2 V, depending on the layer, so only the mean of many is a prediction. A state's shares are of its weight inside VASP's PAW spheres, and another division would give other shares.", "zero_of_the_shifts": "The blank only adds HfO₂ to HfO₂, which should shift nothing, yet its vacuum step lies 0.26 ± 0.05 V from that of the stack with no layer, for an unknown cause. So the zero of these shifts is unsure by about that much, and those from the blank were mostly more negative than the measured ones.", "threshold_shift_of_all_cells_V": {"mean": -0.338, "standard_error": 0.074, "cells": 128, "mean_from_the_stack_with_no_layer": -0.073}, "r2SCAN": {"vacuum_step_hafnia_less_silica_eV": -1.48, "slab_gap_eV": 3.97, "highest_filled_state_shares": {"Si": 0.0, "O": 0.95, "Hf": 0.01, "Ga": 0.0, "Eu": 0.04}, "lowest_empty_state_shares": {"Si": 0.0, "O": 0.14, "Hf": 0.86, "Ga": 0.0, "Eu": 0.0}, "threshold_shift_V": -0.046, "largest_force_left_eV_per_angstrom": 0.217, "dopants": {"Eu": {"effective_coordination_number": 5.32, "oxygen_bond_angstrom": 2.317, "share_of_its_oxygens_on_Si": 0.35, "share_of_its_oxygens_on_Hf": 0.65}, "Ga": {"effective_coordination_number": 4.22, "oxygen_bond_angstrom": 1.9, "share_of_its_oxygens_on_Si": 0.44, "share_of_its_oxygens_on_Hf": 0.33}}, "Si_O_Si_bridges": 40, "oxygens_on_one_Si": 16, "O_O_bonds": 0}, "structure_from_the_learned_potentials": {"cell_angstrom": [10.5, 10.5, 29.0], "elements": "Si Si O O Si O Si O Si Si O O O O O O Si O O Si O O Si O O O O O Si O O O O Si O O Si Si O O Si O Si Si O O Si Si O O O O O O Si O O O O O O O Si O O Si O Si Si O O Si O O O Hf Hf O Hf Hf O Hf Hf O O O O O O Hf O O O O O O O O O Hf Hf O O O Hf Hf O O O Hf O O O O Hf O Hf O O Hf Hf O Hf Hf Hf Hf O O O O O Hf O Hf O O O O O Hf O O O Hf Ga O Eu O O O O O O O O Eu O Eu Eu Ga Eu Eu O O", "tags": "10101111000111100010000110110000000110011110001110101001110001100001000111221222111212212211122122212112111212222121112212112121112222112121112211111111111111111111", "positions_angstrom": [[2.177, 9.135, 18.689], [3.743, 7.962, 6.067], [1.053, 1.231, 14.167], [6.683, 7.696, 7.962], [0.132, 10.44, 13.969], [1.155, 7.602, 9.488], [7.012, 10.128, 11.555], [2.744, 5.658, 9.176], [7.82, 4.75, 7.12], [2.595, 2.684, 7.397], [5.491, 1.182, 6.234], [10.227, 6.967, 15.014], [8.121, 6.109, 12.556], [0.434, 3.978, 9.942], [5.86, 10.014, 10.429], [7.615, 5.301, 8.639], [2.109, 6.927, 8.377], [10.08, 1.79, 8.233], [6.514, 6.767, 10.422], [6.416, 6.373, 8.847], [4.412, 10.348, 8.196], [3.906, 3.559, 7.716], [4.159, 0.345, 6.659], [8.24, 0.436, 10.891], [7.381, 8.615, 12.11], [9.396, 4.462, 6.957], [5.592, 2.935, 12.208], [4.24, 1.505, 10.419], [6.806, 7.455, 6.35], [1.114, 6.364, 7.245], [6.284, 1.548, 8.73], [2.072, 2.208, 8.833], [2.573, 7.153, 5.215], [4.028, 4.717, 8.837], [5.128, 5.672, 8.184], [0.205, 1.602, 10.746], [10.134, 8.202, 9.474], [6.64, 1.864, 7.165], [7.368, 5.939, 6.095], [5.2, 8.104, 18.133], [1.034, 7.5, 14.152], [9.243, 0.044, 14.831], [9.858, 0.274, 11.0], [9.496, 8.738, 6.422], [3.752, 9.564, 5.767], [1.523, 3.654, 6.723], [4.27, 2.878, 11.307], [0.539, 2.473, 9.409], [4.398, 4.135, 10.276], [0.493, 5.216, 5.027], [0.995, 9.112, 14.272], [6.892, 3.44, 6.888], [2.456, 7.198, 14.917], [9.544, 8.254, 7.984], [1.056, 6.641, 5.653], [9.112, 7.417, 10.448], [10.333, 9.723, 9.898], [2.885, 3.108, 12.159], [3.296, 7.754, 7.632], [2.926, 1.389, 6.506], [8.011, 1.134, 6.767], [8.372, 2.144, 20.134], [3.022, 5.804, 15.595], [10.473, 7.84, 5.47], [5.292, 7.533, 5.735], [9.605, 1.288, 6.739], [10.063, 10.273, 6.357], [5.166, 0.606, 9.443], [0.107, 3.94, 6.019], [7.954, 8.522, 5.88], [10.096, 2.412, 5.631], [7.799, 7.143, 11.396], [5.485, 2.22, 20.351], [2.457, 7.532, 18.548], [1.885, 3.969, 22.156], [8.605, 0.468, 23.538], [6.241, 2.161, 13.905], [4.603, 7.474, 21.962], [3.358, 0.47, 23.547], [6.019, 2.219, 22.437], [5.654, 5.794, 20.19], [1.579, 2.385, 18.091], [2.295, 2.844, 14.242], [9.856, 3.972, 21.951], [4.322, 2.001, 14.523], [9.855, 0.471, 21.955], [4.654, 2.223, 23.914], [0.785, 9.629, 19.325], [4.604, 0.474, 21.959], [0.772, 5.72, 22.437], [7.576, 7.277, 18.701], [2.37, 2.297, 16.281], [7.914, 3.156, 14.491], [9.853, 7.471, 21.952], [1.884, 7.472, 22.157], [8.078, 0.524, 18.159], [9.902, 2.222, 23.912], [7.462, 9.221, 23.961], [7.462, 5.716, 23.966], [7.07, 9.182, 18.47], [6.019, 9.22, 22.439], [2.722, 3.856, 18.901], [3.202, 4.637, 14.526], [2.212, 2.22, 23.973], [9.225, 7.12, 19.827], [9.713, 0.512, 19.543], [0.346, 5.702, 20.339], [2.213, 9.221, 23.972], [0.528, 2.137, 20.25], [3.357, 7.47, 23.549], [7.134, 0.47, 22.146], [4.604, 3.977, 21.962], [1.884, 0.47, 22.159], [5.822, 9.251, 20.318], [0.771, 2.22, 22.441], [10.418, 1.281, 17.768], [4.41, 4.17, 19.882], [0.265, 4.025, 18.254], [9.903, 9.216, 23.912], [8.608, 7.466, 23.538], [9.607, 3.778, 19.843], [7.461, 2.218, 23.96], [4.451, 0.393, 19.906], [4.34, 7.454, 19.854], [0.77, 9.219, 22.44], [1.6, 5.635, 18.644], [7.134, 3.97, 22.147], [7.996, 8.688, 16.61], [8.699, 9.191, 19.84], [2.843, 9.568, 17.236], [7.131, 7.468, 22.154], [3.357, 3.97, 23.548], [9.903, 5.717, 23.909], [8.607, 3.967, 23.536], [1.953, 5.392, 16.717], [4.396, 6.373, 16.287], [4.654, 5.721, 23.923], [3.214, 9.278, 20.006], [2.211, 5.721, 23.968], [6.884, 2.129, 18.76], [5.008, 9.38, 15.529], [8.324, 5.267, 19.774], [4.656, 9.222, 23.918], [6.017, 5.718, 22.445], [4.128, 8.179, 16.576], [3.053, 1.199, 18.802], [9.11, 5.066, 14.166], [0.592, 3.976, 13.608], [0.965, 6.733, 12.74], [3.17, 5.836, 20.107], [6.603, 0.362, 12.96], [10.14, 10.199, 12.451], [8.09, 3.31, 17.722], [5.547, 3.702, 18.28], [6.69, 1.031, 15.656], [4.196, 0.816, 16.395], [5.602, 0.498, 18.244], [8.802, 1.751, 16.178], [6.989, 5.341, 17.855], [9.221, 7.246, 16.565], [7.099, 9.535, 14.806], [1.342, 4.819, 11.731], [8.173, 5.795, 16.1], [10.254, 7.002, 18.107]]}, "structure_after_r2SCAN": {"cell_angstrom": [10.5, 10.5, 29.0], "elements": "Si Si O O Si O Si O Si Si O O O O O O Si O O Si O O Si O O O O O Si O O O O Si O O Si Si O O Si O Si Si O O Si Si O O O O O O Si O O O O O O O Si O O Si O Si Si O O Si O O O Hf Hf O Hf Hf O Hf Hf O O O O O O Hf O O O O O O O O O Hf Hf O O O Hf Hf O O O Hf O O O O Hf O Hf O O Hf Hf O Hf Hf Hf Hf O O O O O Hf O Hf O O O O O Hf O O O Hf Ga O Eu O O O O O O O O Eu O Eu Eu Ga Eu Eu O O", "tags": "10101111000111100010000110110000000110011110001110101001110001100001000111221222111212212211122122212112111212222121112212112121112222112121112211111111111111111111", "positions_angstrom": [[2.133, 8.674, 18.516], [3.743, 7.962, 6.067], [0.806, 1.127, 14.212], [6.683, 7.696, 7.962], [0.165, 10.19, 13.88], [1.175, 7.611, 9.489], [7.065, 10.055, 11.503], [2.754, 5.664, 9.174], [7.82, 4.75, 7.12], [2.595, 2.684, 7.397], [5.491, 1.182, 6.234], [10.334, 6.769, 14.879], [8.172, 6.048, 12.471], [0.453, 3.994, 9.91], [5.985, 9.931, 10.316], [7.615, 5.301, 8.639], [2.109, 6.927, 8.377], [10.08, 1.79, 8.233], [6.529, 6.76, 10.416], [6.416, 6.373, 8.847], [4.412, 10.348, 8.196], [3.906, 3.559, 7.716], [4.159, 0.345, 6.659], [8.353, 0.354, 10.978], [7.396, 8.554, 12.119], [9.396, 4.462, 6.957], [5.624, 2.89, 12.178], [4.295, 1.397, 10.418], [6.806, 7.455, 6.35], [1.114, 6.364, 7.245], [6.284, 1.548, 8.73], [2.072, 2.208, 8.833], [2.573, 7.153, 5.215], [4.028, 4.717, 8.837], [5.128, 5.672, 8.184], [0.214, 1.627, 10.758], [10.172, 8.24, 9.448], [6.64, 1.864, 7.165], [7.368, 5.939, 6.095], [5.171, 7.719, 17.91], [1.181, 7.34, 14.136], [9.198, -0.375, 14.598], [9.976, 0.23, 10.971], [9.496, 8.738, 6.422], [3.752, 9.564, 5.767], [1.523, 3.654, 6.723], [4.299, 2.766, 11.291], [0.536, 2.48, 9.403], [4.282, 4.081, 10.296], [0.493, 5.216, 5.027], [1.154, 8.961, 14.262], [6.892, 3.44, 6.888], [2.569, 6.979, 14.998], [9.544, 8.254, 7.984], [1.056, 6.641, 5.653], [9.133, 7.502, 10.437], [10.407, 9.788, 9.759], [2.897, 2.839, 12.112], [3.296, 7.754, 7.632], [2.926, 1.389, 6.506], [8.011, 1.134, 6.767], [8.338, 1.682, 19.914], [3.106, 5.449, 15.462], [10.473, 7.84, 5.47], [5.292, 7.533, 5.735], [9.605, 1.288, 6.739], [10.063, 10.273, 6.357], [5.219, 0.544, 9.42], [0.107, 3.94, 6.019], [7.954, 8.522, 5.88], [10.096, 2.412, 5.631], [7.837, 7.117, 11.357], [5.494, 1.75, 20.099], [2.436, 7.08, 18.33], [1.84, 3.502, 21.888], [8.559, 0.001, 23.27], [6.206, 1.993, 13.845], [4.558, 7.007, 21.695], [3.312, 0.004, 23.28], [5.973, 1.753, 22.17], [5.625, 5.315, 19.912], [1.555, 1.933, 17.944], [2.272, 2.622, 14.149], [9.81, 3.506, 21.684], [4.264, 1.754, 14.376], [9.809, 0.004, 21.688], [4.608, 1.757, 23.646], [0.763, 9.145, 19.234], [4.558, 0.007, 21.692], [0.726, 5.254, 22.17], [7.558, 6.863, 18.484], [2.352, 2.006, 16.139], [7.944, 2.9, 14.357], [9.807, 7.005, 21.685], [1.839, 7.006, 21.89], [8.087, 0.098, 17.937], [9.857, 1.756, 23.644], [7.417, 8.754, 23.694], [7.416, 5.249, 23.699], [7.06, 8.763, 18.263], [5.973, 8.754, 22.172], [2.663, 3.406, 18.747], [3.239, 4.428, 14.249], [2.166, 1.754, 23.705], [9.196, 6.684, 19.602], [9.676, 0.056, 19.334], [0.322, 5.242, 20.088], [2.167, 8.754, 23.704], [0.486, 1.702, 20.002], [3.311, 7.004, 23.282], [7.088, 0.003, 21.878], [4.558, 3.511, 21.694], [1.838, 0.004, 21.892], [5.803, 8.777, 20.09], [0.726, 1.753, 22.174], [10.464, 0.761, 17.578], [4.39, 3.691, 19.624], [0.252, 3.572, 17.996], [9.858, 8.75, 23.644], [8.562, 7.0, 23.271], [9.52, 3.337, 19.548], [7.415, 1.751, 23.693], [4.453, -0.085, 19.666], [4.326, 6.999, 19.602], [0.725, 8.753, 22.173], [1.584, 5.182, 18.435], [7.089, 3.504, 21.88], [7.943, 8.318, 16.413], [8.668, 8.758, 19.62], [2.785, 9.173, 17.09], [7.085, 7.002, 21.886], [3.311, 3.503, 23.281], [9.857, 5.251, 23.641], [8.561, 3.501, 23.269], [2.013, 4.939, 16.514], [4.505, 5.93, 16.156], [4.608, 5.254, 23.656], [3.21, 8.82, 19.796], [2.165, 5.254, 23.701], [6.879, 1.672, 18.508], [4.943, 9.031, 15.323], [8.3, 4.861, 19.57], [4.61, 8.756, 23.65], [5.971, 5.251, 22.177], [4.068, 7.799, 16.355], [3.101, 0.804, 18.591], [9.167, 4.798, 13.959], [0.68, 3.814, 13.485], [1.249, 6.672, 12.686], [3.17, 5.382, 19.84], [6.516, 0.272, 12.847], [10.427, 9.989, 12.302], [8.138, 2.935, 17.629], [5.487, 3.185, 18.002], [6.665, 0.796, 15.529], [4.184, 0.489, 16.247], [5.628, 0.011, 18.045], [8.922, 1.429, 15.951], [6.892, 4.958, 17.576], [9.234, 6.94, 16.385], [7.039, 9.215, 14.583], [1.592, 4.742, 11.658], [8.242, 5.457, 15.903], [10.262, 6.596, 17.912]]}, "run_times": ["melt and quench of 2 cells with the learned potential PET-MAD, 64 runs (164 atoms): 2,820 to 4,438 s each on 4 vCPUs (AMD EPYC, Intel Xeon).", "r²SCAN relaxation in VASP, 128 runs (164 atoms): 998 to 4,667 s each on 16 vCPUs (AMD EPYC, Intel Xeon).", "HSE06 single point in VASP, 4 runs (164 atoms): 1,735 to 1,908 s each on 16 vCPUs (AMD EPYC, Intel Xeon)."]}